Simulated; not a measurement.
{"formula": "Si3N4", "space_group": "P6_3/m", "property": "a dopant's or impurity's charge states, levels and formation energy", "of": {"defect": "interstitial Ag"}, "series": ["Guests between the atoms in Si3N4 (P6_3/m)", "Ag between the atoms in different crystals"], "results": {"r²SCAN": {"method": {"name": "r²SCAN supercell at one k-point, searched from several starting structures in PBEsol, corrected for its size, and set against HSE06's band edges, with the energies of the states that are stable or nearly so from a larger supercell of 168 atoms", "program": "VASP 6.6.1 for the supercells and the alignment of the band edges, and our DFT code for the host's permittivities, gap in HSE06 and competing phases, with our own scripts for the search, the relaxations and the size correction", "known_error": "As it's run here, against 10 measured levels of interstitials (all in Si or Ge), this method was 0.08 eV off on average, or 7% of the gap (18% at worst), where guessing mid-gap is 27% off. Any that it didn't find in the gap (2) count as at its edge. That passed our mark. As it's run here, against 33 measured levels of 4d and 5d metals on a site (21 in Si or Ge), this method was 0.18 eV off on average, or 14% of the gap (35% at worst), and mostly too high, where guessing mid-gap is 26% off. Any that it didn't find in the gap (5) count as at its edge. That passed our mark. The tests of the method as it's run here weren't blind: the calculation, and our rules for which values count, were refined after results on those cases had been seen, though nothing was fitted to them. Formation energies were checked only for 8 interstitial 3d metals in Si, and were 0.43 eV (16%) from measured ones on average, and mostly too low.", "formation_energies": "They are VASP's, all lowered by 0.04 eV, which is our DFT code's difference from it on single points at a charge of +1, each with its own elements. That is because VASP's PAW files here are lighter."}, "values": {"host_band_gap_in_HSE06_eV": 5.77, "stable_charges": [1, 0, -1, -3], "further_charges_may_be_stable": true, "transition_levels": [{"charges": "+1/0", "above_valence_band_eV": 4.46, "below_conduction_band_eV": 1.3}, {"charges": "0/-1", "above_valence_band_eV": 4.66, "below_conduction_band_eV": 1.11}, {"charges": "-1/-3", "above_valence_band_eV": 5.32, "below_conduction_band_eV": 0.44}], "formation_energy_with_fermi_level_at_valence_band_top_eV": {"+1": 0.22, "0": 4.69, "-1": 9.34, "-2": 14.72, "-3": 19.99, "-4": 26.72}, "formation_energy_with_fermi_level_in_mid_gap_eV": 3.11, "growth_for_these_energies": {"favours_the_defect": "most", "chemical_potentials_from_elements_at_0_K_eV": {"Ag": 0.0}, "in_equilibrium_with": ["elemental Ag"]}, "unpaired_electrons": {"+1": 0, "0": 1, "-1": 0, "-3": 0}, "capture_of_a_carrier": {"charge_before": 0, "captures": "hole", "zero_phonon_line_eV": 4.46, "relaxation_energy_eV": 0.87, "mean_phonon_energy_meV": 78, "huang_rhys_factor": 11.3, "classical_barrier_to_nonradiative_capture_eV": 3.68, "emission_peak_if_radiative_eV": 3.59, "emission_width_at_300_K_eV": 0.64}}, "bader_charges": {"method": "Bader's partition of r²SCAN's density in our DFT code, on VASP's structures and spins, in units of e. They are usually much smaller than formal charges.", "doubt": "For this defect, or for many in silicon, our DFT code warned of the partition, or left some electrons in basins without a nucleus. So all these charges may be far off.", "by_the_cell's_charge": {"+1": {"guest": 0.54, "nearest_neighbours": [{"element": "Si", "count": 3, "mean_charge": 3.21, "in_the_perfect_crystal": 3.22}, {"element": "N", "count": 9, "mean_charge": -2.38, "in_the_perfect_crystal": -2.41}]}, "0": {"guest": 0.02, "nearest_neighbours": [{"element": "Si", "count": 6, "mean_charge": 3.2, "in_the_perfect_crystal": 3.22}, {"element": "N", "count": 9, "mean_charge": -2.4, "in_the_perfect_crystal": -2.41}]}, "−1": {"guest": -0.49, "nearest_neighbours": [{"element": "Si", "count": 9, "mean_charge": 3.18, "in_the_perfect_crystal": 3.22}, {"element": "N", "count": 9, "mean_charge": -2.41, "in_the_perfect_crystal": -2.41}]}, "−3": {"guest": -0.38, "nearest_neighbours": [{"element": "Si", "count": 6, "mean_charge": 2.92, "in_the_perfect_crystal": 3.22}, {"element": "N", "count": 9, "mean_charge": -2.41, "in_the_perfect_crystal": -2.41}]}}}, "second_code": {"method": "Our DFT code repeated the stable states in r²SCAN as single points on VASP's structures and spins, with its own PAW files and its own energies of the elements. It then searched each for a lower electronic state, with the spin free and the atoms held. The structures, the band edges, any change in a larger supercell and any hydrogen-like estimate are taken from the first calculation, so those aren't checked.", "levels_above_valence_band": {"(+1/0)": {"VASP_eV": 4.46, "dft_eV": 4.49, "difference_as_percent_of_the_gap": 0.4}, "(0/−1)": {"VASP_eV": 4.66, "dft_eV": 4.66, "difference_as_percent_of_the_gap": 0.1}, "(−1/−3)": {"VASP_eV": 5.32, "dft_eV": 5.3, "difference_as_percent_of_the_gap": -0.5}}, "formation_energy_from_the_elements_in_mid_gap": {"VASP_eV": 3.14, "dft_eV": 3.11, "difference_as_percent": -1.1}, "search_by_charge": {"+1": "It found no state more than 0.05 eV lower.", "0": "It found no state more than 0.05 eV lower.", "−1": "It found no state more than 0.05 eV lower.", "−3": "It found no state more than 0.05 eV lower."}}, "g0w0": {"method": "Our DFT code ran G₀W₀ from r²SCAN, without spin–orbit coupling, on the host's own cell, with a k-mesh of 5×2×2, and on the defect's closed shells, with the supercell's 84 sites and one k-point. A closed shell's quasiparticle gives the level with the atoms held, and our own code corrects that for the cell's size, taking its charge as a point. VASP's energy of the relaxation that follows is added where an electron leaves, and subtracted where one arrives. A level that takes several electrons at once is the mean of its steps. These levels weren't converged in the cell's size or checked against measurements, and a d or f level can depend strongly on the functional from which G₀W₀ starts.", "host's_gap_eV": 6.63, "levels": {"(+1/0)": {"r²SCAN's_level_as_percent_of_HSE06's_gap": 77, "G₀W₀'s_level_above_its_valence_band_eV": 4.77, "as_percent_of_its_gap": 72, "steps": [{"from_charge": 1, "to_charge": 0, "G₀W₀'s_level_with_the_atoms_held_eV": 5.54, "r²SCAN's_relaxation_energy_eV": 0.79, "change_in_a_larger_supercell_eV": 0.02}]}, "(0/−1)": {"r²SCAN's_level_as_percent_of_HSE06's_gap": 81, "G₀W₀'s_level_above_its_valence_band_eV": 4.95, "as_percent_of_its_gap": 75, "steps": [{"from_charge": -1, "to_charge": 0, "G₀W₀'s_level_with_the_atoms_held_eV": 4.15, "r²SCAN's_relaxation_energy_eV": 0.79, "change_in_a_larger_supercell_eV": 0.02}]}}}}, "HSE06": {"method": {"name": "HSE06 supercell at one k-point, with the atoms relaxed from where r²SCAN left them after a search in PBEsol, and corrected for its size, with r²SCAN's changes of energy in a larger supercell of 168 atoms", "program": "Our DFT code, after the semilocal runs in VASP 6.6.1, with our own scripts for the search, the relaxations and the size correction", "known_error": "As it's run here, against 9 measured levels of interstitials (all in Si or Ge), this method was 0.13 eV off on average, or 12% of the gap (28% at worst), where guessing mid-gap is 26% off. Any that it didn't find in the gap (2) count as at its edge. That missed our pass mark, since it lacked over a fifth of the levels. It gave no value for 1 more. As it's run here, against 33 measured levels of 4d and 5d metals on a site (21 in Si or Ge), this method was 0.12 eV off on average, or 10% of the gap (32% at worst), and mostly too high, where guessing mid-gap is 26% off. Any that it didn't find in the gap (6) count as at its edge. That passed our mark. The tests of the method as it's run here weren't blind: the calculation, and our rules for which values count, were refined after results on those cases had been seen, though nothing was fitted to them."}, "values": {"host_band_gap_eV": 5.77, "stable_charges": [1, 0, -1, -3], "further_charges_may_be_stable": true, "transition_levels": [{"charges": "+1/0", "above_valence_band_eV": 4.49, "below_conduction_band_eV": 1.27}, {"charges": "0/-1", "above_valence_band_eV": 4.68, "below_conduction_band_eV": 1.09}, {"charges": "-1/-3", "above_valence_band_eV": 5.19, "below_conduction_band_eV": 0.58}], "capture_of_a_carrier": {"charge_before": 0, "captures": "hole", "zero_phonon_line_eV": 4.49, "relaxation_energy_eV": 0.84, "mean_phonon_energy_meV": 77, "huang_rhys_factor": 10.9, "classical_barrier_to_nonradiative_capture_eV": 3.99, "emission_peak_if_radiative_eV": 3.66, "emission_width_at_300_K_eV": 0.63}}}, "DD-RSH-CAM": {"method": {"name": "DD-RSH-CAM supercell at one k-point, with the atoms relaxed from where r²SCAN left them after a search in PBEsol, and corrected for its size, with r²SCAN's changes of energy in a larger supercell of 168 atoms", "program": "Our DFT code, after the semilocal runs in VASP 6.6.1, with our own scripts for the search, the relaxations and the size correction", "known_error": "As it's run here, against 9 measured levels of interstitials (all in Si or Ge), this method was 0.23 eV off on average, or 20% of the gap (54% at worst), and mostly too high, where guessing mid-gap is 26% off. Any that it didn't find in the gap (2) count as at its edge. That missed our pass mark, since it lacked over a fifth of the levels. It gave no value for 1 more. As it's run here, against 31 measured levels of 4d and 5d metals on a site (21 in Si or Ge), this method was 0.17 eV off on average, or 13% of the gap (32% at worst), and mostly too high, where guessing mid-gap is 25% off. Any that it didn't find in the gap (6) count as at its edge. That passed our mark. It gave no value for 2 more. The tests of the method as it's run here weren't blind: the calculation, and our rules for which values count, were refined after results on those cases had been seen, though nothing was fitted to them."}, "values": {"host_band_gap_eV": 6.87, "stable_charges": [1, 0, -1, -3], "further_charges_may_be_stable": true, "transition_levels": [{"charges": "+1/0", "above_valence_band_eV": 5.32, "below_conduction_band_eV": 1.55}, {"charges": "0/-1", "above_valence_band_eV": 5.56, "below_conduction_band_eV": 1.31}, {"charges": "-1/-3", "above_valence_band_eV": 5.91, "below_conduction_band_eV": 0.96}], "capture_of_a_carrier": {"charge_before": 0, "captures": "hole", "zero_phonon_line_eV": 5.32, "relaxation_energy_eV": 0.81, "mean_phonon_energy_meV": 79, "huang_rhys_factor": 10.2, "classical_barrier_to_nonradiative_capture_eV": 6.34, "emission_peak_if_radiative_eV": 4.52, "emission_width_at_300_K_eV": 0.62}}}}, "agreement": "The functionals r²SCAN, HSE06 and DD-RSH-CAM agree that this defect can turn positive (a donor level) or negative (an acceptor level), and that it is stable at a charge of +1, 0, −1 and −3. A level counts here however deep it is, and needn't dope the crystal. Further charges may be stable in each. Of the levels that can be compared, (−1/−3) differs most: r²SCAN, HSE06 and DD-RSH-CAM put it 92%, 90% and 86% of the way up their gaps, and differ by 6% of the gap. These results aren't independent: the hybrids start from r²SCAN's structures and spins, or from each other's, and try no other charge, and r²SCAN takes HSE06's band edges.", "formation_energy_from_the_elements_in_mid_gap": {"about": "The guest comes from its element at 0 K, and any atom that it replaces returns to its own, so no compound limits their chemical potentials. The Fermi level is in the middle of HSE06's gap, and each method has its own lowest charge there. The elements have r²SCAN's structures and magnetic orders in each method, but for weak moments and moves worth under 0.05 eV, and any change that r²SCAN found in a larger supercell is added in each. Unless it's noted otherwise, the r²SCAN and rev-vdW-DF2 values are VASP's, shifted by our DFT code's difference from it on single points in r²SCAN. The HSE06 value comes from the same code and supercells as its levels, with no dispersion forces. The rev-vdW-DF2 value comes from single points in VASP on r²SCAN's structures and spins, at each charge within 0.5 eV of the lowest in r²SCAN. HSE06's and rev-vdW-DF2's formation energies haven't been checked against measurements.", "r²SCAN": {"program": "VASP, shifted towards our DFT code", "charge": 1, "energy_eV": 3.11}, "HSE06": {"program": "our DFT code", "charge": 1, "energy_eV": 3.16, "by_charge_with_fermi_level_at_valence_band_top_eV": {"+1": 0.27, "0": 4.77, "−1": 9.45, "−3": 19.83}}, "rev-vdW-DF2": {"program": "VASP, shifted towards our DFT code", "charge": 1, "energy_eV": 3.03}, "agreement": {"on_the_sign": "they agree", "spread_eV": 0.13, "spread_as_percent_of_the_mean_size": 4}}, "explaining_quantities": {"about": "These are for the first supercell, and the charges that came out stable, except those whose energy is only an estimate. Each functional relaxes from the last one's structure, and stops once it's predicted to gain under 8 meV more (16 in r²SCAN, after its first step), so distances may be a few hundredths of an Å off its own minimum, or still the last one's. One k-point can split bonds that should be equal, by as much as 6% for a soft centre in a narrow gap, and so a splitting of that size doesn't show a real distortion. A guest's move off its site may be false too. Orbitals are Kohn–Sham ones at the supercell's one k-point, which misses the band edges, and count from that functional's own valence-band top with no correction for the cell's charge, so they aren't transition levels. The nearest atoms needn't all be bonded.", "host_band_edges_on_r²SCAN's_structure_with_the_mean_potentials_aligned": {"r²SCAN": {"valence_band_top_eV": 0.0, "conduction_band_bottom_eV": 4.98}, "HSE06": {"valence_band_top_eV": -0.69, "conduction_band_bottom_eV": 5.08}}, "host_static_permittivity_in_r²SCAN_principal_values": [7.8, 7.8, 7.8], "r²SCAN": {"moments_and_shares": "within VASP's atomic spheres", "by_charge": {"+1": {"nearest_atoms_Å": {"N": [2.39, 2.39, 2.39, 2.79, 2.79, 2.79, 2.85, 2.85, 2.85], "Si": [2.75, 2.75, 2.75]}, "largest_move_of_a_host_atom_Å": 0.07, "the_cell's_moment_μB": 0, "highest_filled_orbital": {"eV": -0.3, "percent_on_the_guest": 5}, "lowest_empty_orbital": {"eV": 4.37, "percent_on_the_guest": 55}}, "0": {"no_atom_moved_in_this_functional": true, "nearest_atoms_Å": {"N": [2.53, 2.53, 2.53, 2.86, 2.86, 2.86, 2.86, 2.87, 2.87], "Si": [2.7, 2.7, 2.7]}, "largest_move_of_a_host_atom_Å": 0.13, "the_cell's_moment_μB": 1, "moment_on_the_guest_μB": 0.31, "highest_filled_orbital": {"eV": 3.54, "percent_on_the_guest": 54}, "lowest_empty_orbital": {"eV": 4.14, "percent_on_the_guest": 55}}, "-1": {"nearest_atoms_Å": {"Si": [2.61, 2.63, 2.65], "N": [2.61, 2.65, 2.65, 2.89, 2.9, 2.91, 2.92, 2.93, 2.94]}, "largest_move_of_a_host_atom_Å": 0.25, "the_cell's_moment_μB": 0, "highest_filled_orbital": {"eV": 3.37, "percent_on_the_guest": 52}, "lowest_empty_orbital": {"eV": 5.25, "percent_on_the_guest": 4}}, "-3": {"nearest_atoms_Å": {"N": [2.57, 2.65, 2.89, 2.91, 2.91, 2.92, 2.98], "Si": [2.57, 2.67, 2.68, 2.74, 2.9]}, "largest_move_of_a_host_atom_Å": 0.94, "the_cell's_moment_μB": 0, "highest_filled_orbital": {"eV": 3.14, "percent_on_the_guest": 30}, "lowest_empty_orbital": {"eV": 4.9, "percent_on_the_guest": 15}}}}, "HSE06": {"moments_and_shares": "Hirshfeld's and Voronoi's, in our DFT code", "by_charge": {"+1": {"no_atom_moved_in_this_functional": true, "nearest_atoms_Å": {"N": [2.39, 2.39, 2.39, 2.79, 2.79, 2.79, 2.85, 2.85, 2.85], "Si": [2.75, 2.75, 2.75]}, "largest_move_of_a_host_atom_Å": 0.07, "the_cell's_moment_μB": 0, "highest_filled_orbital": {"eV": -0.32, "percent_on_the_guest": 2}, "lowest_empty_orbital": {"eV": 5.33, "percent_on_the_guest": 35}}, "0": {"nearest_atoms_Å": {"N": [2.53, 2.53, 2.53, 2.85, 2.85, 2.86, 2.87, 2.87, 2.87], "Si": [2.71, 2.71, 2.71]}, "largest_move_of_a_host_atom_Å": 0.13, "the_cell's_moment_μB": 1, "moment_on_the_guest_μB": 0.37, "highest_filled_orbital": {"eV": 4.03, "percent_on_the_guest": 40}, "lowest_empty_orbital": {"eV": 5.16, "percent_on_the_guest": 36}}, "-1": {"nearest_atoms_Å": {"Si": [2.61, 2.64, 2.65], "N": [2.61, 2.65, 2.66, 2.89, 2.9, 2.91, 2.92, 2.93, 2.94]}, "largest_move_of_a_host_atom_Å": 0.25, "the_cell's_moment_μB": 0, "highest_filled_orbital": {"eV": 3.72, "percent_on_the_guest": 38}, "lowest_empty_orbital": {"eV": 6.03, "percent_on_the_guest": 4}}, "-3": {"nearest_atoms_Å": {"N": [2.55, 2.61, 2.89, 2.92, 2.92, 2.93, 2.95], "Si": [2.58, 2.69, 2.7, 2.75, 2.88]}, "largest_move_of_a_host_atom_Å": 0.94, "the_cell's_moment_μB": 0, "highest_filled_orbital": {"eV": 3.43, "percent_on_the_guest": 21}, "lowest_empty_orbital": {"eV": 5.68, "percent_on_the_guest": 11}}}}, "DD-RSH-CAM": {"moments_and_shares": "Hirshfeld's and Voronoi's, in our DFT code", "by_charge": {"+1": {"nearest_atoms_Å": {"N": [2.39, 2.39, 2.39, 2.79, 2.79, 2.79, 2.84, 2.84, 2.84], "Si": [2.75, 2.75, 2.75]}, "largest_move_of_a_host_atom_Å": 0.07, "the_cell's_moment_μB": 0, "highest_filled_orbital": {"eV": -0.35, "percent_on_the_guest": 2}, "lowest_empty_orbital": {"eV": 6.54, "percent_on_the_guest": 33}}, "0": {"nearest_atoms_Å": {"N": [2.53, 2.53, 2.53, 2.85, 2.85, 2.85, 2.86, 2.86, 2.86], "Si": [2.72, 2.72, 2.72]}, "largest_move_of_a_host_atom_Å": 0.13, "the_cell's_moment_μB": 1, "moment_on_the_guest_μB": 0.37, "highest_filled_orbital": {"eV": 4.51, "percent_on_the_guest": 40}, "lowest_empty_orbital": {"eV": 6.42, "percent_on_the_guest": 34}}, "-1": {"nearest_atoms_Å": {"N": [2.6, 2.64, 2.65, 2.88, 2.89, 2.91, 2.92, 2.92, 2.94], "Si": [2.63, 2.65, 2.66]}, "largest_move_of_a_host_atom_Å": 0.25, "the_cell's_moment_μB": 0, "highest_filled_orbital": {"eV": 4.25, "percent_on_the_guest": 38}, "lowest_empty_orbital": {"eV": 7.15, "percent_on_the_guest": 4}}, "-3": {"nearest_atoms_Å": {"N": [2.54, 2.59, 2.89, 2.92, 2.92, 2.92, 2.92], "Si": [2.6, 2.7, 2.73, 2.78, 2.86]}, "largest_move_of_a_host_atom_Å": 0.95, "the_cell's_moment_μB": 0, "highest_filled_orbital": {"eV": 3.76, "percent_on_the_guest": 22}, "lowest_empty_orbital": {"eV": 6.8, "percent_on_the_guest": 10}}}}}, "structure": {"host": {"relaxed_in": "r²SCAN", "relaxed_by": "our DFT code", "cell": {"a": 7.606, "c": 2.906}, "sites": [["Si", "6h", 0.1754, 0.406, 0.25], ["N", "2c", "1/3", "2/3", 0.25], ["N", "6h", 0.3303, 0.2991, 0.25]], "starting_structure": "a measured one from the Crystallography Open Database"}, "defect_in_r²SCAN": {"supercell_vectors_Å": [[3.803, -6.587, 5.812], [-7.606, 0.0, 5.812], [-3.803, -6.587, -5.812]], "the_16_nearest_atoms_from_the_guest_by_charge_Å": {"+1": [["N", -2.38, 0.19, -0.06], ["N", 1.36, 1.97, -0.06], ["N", 1.02, -2.16, -0.06], ["Si", -0.23, 2.74, -0.06], ["Si", 2.49, -1.17, -0.06], ["Si", -2.26, -1.57, -0.06], ["N", 2.41, -0.2, 1.39], ["N", -1.03, 2.19, 1.39], ["N", -1.38, -1.99, 1.39], ["N", 2.41, -0.2, -1.51], ["N", -1.03, 2.19, -1.51], ["N", -1.38, -1.99, -1.51], ["Si", -2.45, 1.17, 1.41], ["Si", 0.21, -2.7, 1.41], ["Si", 2.24, 1.54, 1.41], ["Si", -2.44, 1.17, -1.52]], "0": [["N", 1.44, 2.08, -0.02], ["N", -2.52, 0.2, -0.02], ["N", 1.08, -2.29, -0.02], ["Si", 2.44, -1.15, -0.02], ["Si", -0.22, 2.69, -0.02], ["Si", -2.22, -1.54, -0.02], ["N", 2.46, -0.19, 1.44], ["N", -1.4, -2.04, 1.44], ["N", -1.06, 2.23, 1.44], ["N", -1.06, 2.22, -1.47], ["N", -1.39, -2.03, -1.47], ["N", 2.45, -0.19, -1.48], ["Si", -2.45, 1.16, 1.44], ["Si", 2.23, 1.54, 1.44], ["Si", 0.21, -2.71, 1.44], ["Si", 2.23, 1.54, -1.48]], "-1": [["Si", -0.21, 2.6, -0.06], ["N", 1.11, -2.36, -0.06], ["Si", -2.17, -1.49, -0.06], ["N", 1.52, 2.17, -0.06], ["Si", 2.39, -1.14, -0.06], ["N", -2.64, 0.22, -0.06], ["N", 2.52, -0.19, 1.41], ["N", -1.42, -2.09, 1.41], ["N", -1.11, 2.28, 1.42], ["N", 2.49, -0.18, -1.52], ["N", -1.4, -2.07, -1.52], ["N", -1.1, 2.25, -1.53], ["Si", -2.46, 1.17, 1.4], ["Si", 2.25, 1.54, 1.39], ["Si", 0.21, -2.72, 1.4], ["Si", 2.25, 1.55, -1.51]], "-3": [["N", 1.61, 2.01, -0.04], ["Si", -2.03, -1.59, -0.03], ["N", 1.27, -2.32, -0.03], ["Si", -0.07, 2.67, -0.04], ["Si", -2.17, 1.14, 1.07], ["Si", -2.18, 1.17, -1.16], ["N", -0.83, 2.33, 1.48], ["Si", 2.64, -1.21, -0.04], ["N", -1.23, -2.2, 1.45], ["N", -1.21, -2.18, -1.51], ["N", -0.83, 2.33, -1.56], ["N", 2.62, -0.23, 1.4], ["N", 2.59, -0.23, -1.47], ["N", -3.05, -0.18, -0.06], ["Si", 0.4, -2.77, 1.43], ["Si", 0.4, -2.78, -1.49]]}}}, "notes": {"on all the methods": ["Charges from +3 to −5 were calculated, in a supercell of 84 atoms whose images lie 9.6 Å apart. There, at one mean-value k-point, away from Γ, VASP relaxed 104 defect structures with PBEsol, and then, with r²SCAN, the best at each charge that the defect held. A relaxation stops, often at its first step in the second functional, once it is predicted to gain under 4 meV more in the first or 8 meV in the second (16 after its first step), and that gain is counted. One that runs out of steps may have up to 50 meV left. The size correction (after Kumagai and Oba) uses a static permittivity of 7.7 to 7.8 by axis. Of the structures in PBEsol, 60 began from random places, at charges of +1, 0, −1, −2 and −3. Where PBEsol left other forms near the best there, the lowest few were relaxed in r²SCAN too. Last, four in PBEsol began from the best structure of a nearby charge. That stage, with its finds carried to nearby charges, lowered the first supercell's own state by 0.11 eV at −1, 0.78 eV at −2, 1.51 eV at −3, 1.29 eV at −4 and 1.39 eV at −5. Since the first supercell's size can decide between close structures, one more of them, at a charge of −1, was relaxed in r²SCAN in a larger one too. No clearly lower state came of that.", "Only its likeliest places and some random ones were calculated, so a lower one may have been missed.", "A guest that takes a host atom's site, and leaves that atom between the others, can count as this defect too, but the search often misses such forms. The values aren't compared with those of the two as separate defects, which may cost less.", "Only the nearest neighbours are listed, so longer bonds may be left out.", "Every value leaves out spin–orbit coupling, which in r²SCAN hardly changes the host's gap.", "The host was relaxed with its symmetry kept. On a coarser k-mesh that both codes took, VASP's gap with the supercell's PAW files differs from our DFT code's in HSE06 by −0.003 eV (−0.1%), and in DD-RSH-CAM by +0.005 eV (+0.1%).", "DD-RSH-CAM's share of exact exchange comes from the electronic permittivity in r²SCAN, and wasn't made self-consistent. Fitted to the screening in the random-phase approximation on r²SCAN's bands, its inverse range is 1.46 Å⁻¹.", "The search can still miss a lower structure. In 91 settled defects of a random sample, twelve further random starting structures at each charge that they held lowered the least energy at some Fermi level by over 0.1 eV in 11, in r²SCAN's first supercell. The median of those falls was 0.4 eV (17% of the gap), and the largest 1.9 eV. Counting unstable charges too, 27 of 424 states fell by over 0.1 eV. This record's values include no such further random structures.", "At a charge of −1, the stage with random starts replaced the search's earlier state, for a gain of under 0.5 eV. That earlier state may not have gone on to any larger supercell or hybrid, where it could be the lower. ", "To scale any error here, 0.1 eV is 1.7% of this crystal's gap in HSE06. The tests and other runs of ours that the methods' notes cite mostly used earlier builds of the programs."], "on r²SCAN": ["Aligned by the mean electrostatic potential, HSE06's valence-band top lies 0.69 eV below r²SCAN's, and its conduction-band bottom 0.10 eV above r²SCAN's, whose gap is 4.98 eV with the supercell's settings. Unless it is said below, a deep level stays put while those edges move, so its depth changes by that edge's shift.", "With r²SCAN, VASP also relaxed the states that are stable or nearly so in a larger supercell, of 168 atoms whose images lie 13.2 Å apart, and corrected them likewise. That changed their energies by +0.01 eV at +1, +0.03 eV at 0, +0.05 eV at −1, +0.12 eV at −2 and +0.22 eV at −3. The results include those changes, while the structures and the relaxation that follows a capture are the first cell's. Any other charge takes the change of the nearest one that was repeated. Counting from the valence-band top, the first cell alone gave (+1/0) at 4.44 eV; (0/−1) at 4.64 eV; (−1/−3) at 5.24 eV.", "The level (−1/−3) takes more than one electron at once, but there the charge −2 lies 0.05 eV higher, so near that a negative U isn't shown.", "At a charge of +1, it has 9 N at 2.39 to 2.85 Å and 3 Si at 2.75 Å. At a charge of 0, with one unpaired electron and 53% of the atoms' spin on one Ag, it has 9 N at 2.53 to 2.87 Å and 6 Si at 2.70 to 3.07 Å. At a charge of −1, it has 9 Si at 2.61 to 3.13 Å and 9 N at 2.61 to 2.94 Å. At a charge of −3, it has 6 Si at 2.57 to 3.14 Å and 9 N at 2.57 to 3.06 Å, and one N atom has moved 0.9 Å away from it.", "At a charge of 0 the defect can capture a hole from the valence-band top, which frees 4.46 eV. The atoms then move, by 1.2 amu^½ Å in mass-weighted distance, and give 0.87 eV to phonons, so the emission peaks at 3.59 eV. Of that relaxation, 0.26 eV is the correction for the cell's size, mostly for the ions' polarisation beyond it. The motion and its forces are only those within the cell. By the forces that set off that motion, the phonons' mean energy is 78 meV, and so the Huang–Rhys factor is 11. That makes the band 0.61 eV wide at half its height in the cold, and 0.64 eV at 300 K. The two states' parabolas cross 3.7 eV up, which is the classical barrier to capture without light. Any error in HSE06's gap passes into these energies. Stiff modes rule the phonons' mean energy, so the Huang–Rhys factor is a lower bound. This isn't the light of a transition within Ag's own d or f shells, which wasn't calculated. The hole is taken from its band's edge, though by this method it first traps itself in this crystal, by 0.16 eV, which would lower the zero-phonon line by as much. In our tests of an earlier version of this method in GaN, emission peaks were 0.15 to 0.9 eV too low, or 4 to 26% of its gap.", "Where Ag has a partly filled d or f shell, its levels are less sure, since r²SCAN misplaces such a shell.", "These numbers aren't settled, and are only for information. With the Fermi level at the valence-band top, the formation energy came out at 7.22 eV at a charge of +2.", "With the Fermi level at the valence-band top, the formation energy is 8.48 eV at a charge of +3 and 33.20 eV at −5. By these runs those charges are never stable, and in a larger cell the defect may not keep them.", "The size correction reaches 2.2 eV in the first supercell, so the energy at a charge of −4 is less sure. The charge 0 is stable by only 0.10 eV, which is within this method's error, so it may not be stable at all. HSE06 often makes so wide a gap too narrow, by a few tenths of an eV or, in the widest, by over 2 eV, so levels may lie further from one edge or both than is given, and one just inside the true gap may be missed. The edges' error also passes into the formation energies of charged states, and of those with a shallow or localised carrier.", "The chemical potentials rest on energies at 0 K in r²SCAN, by our DFT code, of the elements, the host and any competing phases, each relaxed within its symmetry and searched for lower magnetic states in small cells. Those phases were picked from lists of known and predicted crystals by earlier calculations and learned potentials' estimates, so one may have been missed. Unmeasured cells that seem to be only the host with a little of the guest weren't counted."], "on HSE06": ["Our DFT code then relaxed the perfect cell and nine of the defect's structures in HSE06, on the same lattice. The perfect cell's atoms hardly moved. The valence-band top and the gap of 5.77 eV are HSE06's by our DFT code for the crystal's own cell, whose atoms were relaxed likewise, but on a k-mesh and with its symmetry kept. That hardly changed the gap.", "At each structure's end our DFT code searched for a lower electronic state, with the net spin free. The atoms were held in that search, so it can miss a state that is lower only once they have moved. For the states that count it found none more than 0.03 eV lower.", "With r²SCAN, VASP also relaxed the states that are stable or nearly so in a larger supercell, of 168 atoms whose images lie 13.2 Å apart, and corrected them likewise. That changed their energies by +0.01 eV at +1, +0.03 eV at 0, +0.05 eV at −1, +0.12 eV at −2 and +0.22 eV at −3. HSE06 wasn't run in that cell, and its energies at those charges are given the same changes. Any other charge takes the change of the nearest one that was repeated.", "As the Fermi level rises through the gap, the defect's charge goes from +1 to 0, then −1, then −3. (+1/0) lies 4.49 eV above the valence-band top and 1.27 eV below the conduction-band bottom. (0/−1) lies 4.68 eV above the valence-band top and 1.09 eV below the conduction-band bottom. (−1/−3) lies 5.19 eV above the valence-band top and 0.58 eV below the conduction-band bottom. It takes more than one electron at once, but there the charge −2 lies 0.04 eV higher, so near that a negative U isn't shown.", "Counting from the valence-band top, the study from r²SCAN's energies, in the same gap, has (+1/0) at 4.46 eV; (0/−1) at 4.66 eV; (−1/−3) at 5.32 eV.", "At a charge of +1, it has 9 N at 2.39 to 2.85 Å and 3 Si at 2.75 Å. At a charge of 0, with one unpaired electron and 37% of the atoms' spin on one Ag, it has 9 N at 2.53 to 2.87 Å and 6 Si at 2.71 to 3.08 Å. At a charge of −1, it has 9 Si at 2.61 to 3.12 Å and 9 N at 2.61 to 2.94 Å. At a charge of −3, it has 9 N at 2.55 to 3.10 Å and 5 Si at 2.58 to 2.88 Å, and one N atom has moved 0.9 Å away from it.", "The defect's own relaxation in HSE06 gained 0.18 eV at +3, 0.05 eV at +2, 0.00 eV at +1, 0.01 eV at 0, 0.01 eV at −1, 0.02 eV at −2, 0.02 eV at −3, 0.01 eV at −4 and 0.01 eV at −5.", "At a charge of 0 the defect can capture a hole from the valence-band top, which frees 4.49 eV. The atoms then move, by 1.2 amu^½ Å in mass-weighted distance, and give 0.84 eV to phonons, so the emission peaks at 3.66 eV. Of that relaxation, 0.26 eV is the correction for the cell's size, mostly for the ions' polarisation beyond it. The motion and its forces are only those within the cell. By the forces that set off that motion, the phonons' mean energy is 77 meV, and so the Huang–Rhys factor is 11. That makes the band 0.60 eV wide at half its height in the cold, and 0.63 eV at 300 K. The two states' parabolas cross 4.0 eV up, which is the classical barrier to capture without light. Any error in HSE06's gap passes into these energies. Stiff modes rule the phonons' mean energy, so the Huang–Rhys factor is a lower bound. This isn't the light of a transition within Ag's own d or f shells, which wasn't calculated. This hybrid's light, as it's calculated here, wasn't checked against measurement.", "Where Ag has a partly filled d or f shell, its levels are less sure, since its starting structures and spins come from semilocal functionals, and a hybrid too can misplace such a shell.", "The charge 0 is stable by only 0.09 eV, which is within this method's error, so it may not be stable at all. HSE06 often makes so wide a gap too narrow, by a few tenths of an eV or, in the widest, by over 2 eV, so levels may lie further from one edge or both than is given, and one just inside the true gap may be missed."], "on DD-RSH-CAM": ["Our DFT code then relaxed the perfect cell and ten of the defect's structures in DD-RSH-CAM, on the same lattice. The perfect cell's atoms moved by up to 0.01 Å, which gained 0.00 eV, and the defect's structures were given the same moves beforehand. The valence-band top and the gap of 6.87 eV are DD-RSH-CAM's by our DFT code for the crystal's own cell, whose atoms were relaxed likewise, but on a k-mesh and with its symmetry kept. That hardly changed the gap. DD-RSH-CAM's share of exact exchange falls from 100% at short range to 25% at long range, which is the inverse of the crystal's electronic permittivity, and is half way between at 0.3 Å.", "At each structure's end our DFT code searched for a lower electronic state, with the net spin free. The atoms were held in that search, so it can miss a state that is lower only once they have moved. At a charge of +3 the state that counts is that search's, with opposed moments and no net spin, and lies 0.46 eV below the state with no net spin from which the search began, which is part of its gain on relaxing.", "With r²SCAN, VASP also relaxed the states that are stable or nearly so in a larger supercell, of 168 atoms whose images lie 13.2 Å apart, and corrected them likewise. That changed their energies by +0.01 eV at +1, +0.03 eV at 0, +0.05 eV at −1, +0.12 eV at −2 and +0.22 eV at −3. DD-RSH-CAM wasn't run in that cell, and its energies at those charges are given the same changes. Any other charge takes the change of the nearest one that was repeated.", "As the Fermi level rises through the gap, the defect's charge goes from +1 to 0, then −1, then −3. (+1/0) lies 5.32 eV above the valence-band top and 1.55 eV below the conduction-band bottom. (0/−1) lies 5.56 eV above the valence-band top and 1.31 eV below the conduction-band bottom. (−1/−3) lies 5.91 eV above the valence-band top and 0.96 eV below the conduction-band bottom. It takes more than one electron at once, but there the charge −2 lies 0.03 eV higher, so near that a negative U isn't shown.", "Counting from the valence-band top, the study from r²SCAN's energies, in HSE06's gap of 5.8 eV, has (+1/0) at 4.46 eV; (0/−1) at 4.66 eV; (−1/−3) at 5.32 eV. That puts (+1/0) 1.30 eV, (0/−1) 1.11 eV and (−1/−3) 0.44 eV below HSE06's conduction-band bottom.", "At a charge of +1, it has 9 N at 2.39 to 2.84 Å and 3 Si at 2.75 Å. At a charge of 0, with one unpaired electron and 37% of the atoms' spin on one Ag, it has 9 N at 2.53 to 2.86 Å and 6 Si at 2.72 to 3.07 Å. At a charge of −1, it has 9 N at 2.60 to 2.94 Å and 9 Si at 2.63 to 3.12 Å. At a charge of −3, it has 8 N at 2.54 to 2.93 Å and 5 Si at 2.60 to 2.86 Å, and one N atom has moved 0.9 Å away from it.", "The defect's own relaxation in DD-RSH-CAM gained 0.77 eV at +3, 0.08 eV at +2, 0.00 eV at +1, 0.01 eV at 0, 0.01 eV at −1, 0.04 eV at −2, 0.04 eV at −3, 0.04 eV at −4 and 0.02 eV at −5.", "At a charge of 0 the defect can capture a hole from the valence-band top, which frees 5.32 eV. The atoms then move, by 1.2 amu^½ Å in mass-weighted distance, and give 0.81 eV to phonons, so the emission peaks at 4.52 eV. Of that relaxation, 0.26 eV is the correction for the cell's size, mostly for the ions' polarisation beyond it. The motion and its forces are only those within the cell. By the forces that set off that motion, the phonons' mean energy is 79 meV, and so the Huang–Rhys factor is 10. That makes the band 0.59 eV wide at half its height in the cold, and 0.62 eV at 300 K. The two states' parabolas cross 6.3 eV up, which is the classical barrier to capture without light. Any error in DD-RSH-CAM's gap passes into these energies. Stiff modes rule the phonons' mean energy, so the Huang–Rhys factor is a lower bound. This isn't the light of a transition within Ag's own d or f shells, which wasn't calculated. This hybrid's light, as it's calculated here, wasn't checked against measurement.", "Where Ag has a partly filled d or f shell, its levels are less sure, since its starting structures and spins come from semilocal functionals, and a hybrid too can misplace such a shell.", "The charge 0 is stable by only 0.12 eV, which is within this method's error, so it may not be stable at all."]}, "run_times": ["HSE06 single point, with a search for lower states, in our DFT code (84 atoms): 217 s on 8 vCPUs (AMD EPYC).", "HSE06 relaxation, with a search for lower states, in our DFT code (84 atoms): 79 s on 8 vCPUs (AMD EPYC).", "HSE06 band edges of the host in our DFT code (14 atoms): 9 s on 16 vCPUs (AMD EPYC).", "HSE06 relaxation of the host's own cell in our DFT code (14 atoms): 15 s on 8 vCPUs (AMD EPYC).", "HSE06 band edges of the host in our DFT code (14 atoms): 36 s on 8 vCPUs (Intel Xeon).", "HSE06 relaxation, with a search for lower states, in our DFT code, 2 runs (85 atoms): 14 to 21 s each on one H100.", "HSE06 relaxation, with a search for lower states, in our DFT code, 7 runs (85 atoms): 13 to 25 s each on one H200.", "DD-RSH-CAM single point, with a search for lower states, in our DFT code (84 atoms): 264 s on 8 vCPUs (AMD EPYC).", "DD-RSH-CAM relaxation, with a search for lower states, in our DFT code (84 atoms): 142 s on 8 vCPUs (AMD EPYC).", "DD-RSH-CAM band edges of the host in our DFT code (14 atoms): 12 s on 16 vCPUs (AMD EPYC).", "DD-RSH-CAM relaxation of the host's own cell in our DFT code (14 atoms): 55 s on 8 vCPUs (Intel Xeon).", "DD-RSH-CAM band edges of the host in our DFT code (14 atoms): 49 s on 8 vCPUs (Intel Xeon).", "DD-RSH-CAM relaxation, with a search for lower states, in our DFT code, 4 runs (85 atoms): 31 to 46 s each on one H100.", "DD-RSH-CAM relaxation, with a search for lower states, in our DFT code, 6 runs (85 atoms): 24 to 49 s each on one H200.", "HSE06 single point, with a search for lower states, in our DFT code (85 atoms): 9 s on one H100.", "DD-RSH-CAM single point, with a search for lower states, in our DFT code (85 atoms): 17 s on one H200.", "HSE06 single point of a reference in our DFT code (1 atoms): 20 s on 8 vCPUs (AMD EPYC).", "r²SCAN single point, with a search for lower states, in our DFT code, 5 runs (84 to 85 atoms): 31 to 70 s each on 8 vCPUs (AMD EPYC, Intel Xeon).", "r²SCAN single point of a reference in our DFT code (1 atoms): 7 s on 8 vCPUs (AMD EPYC).", "G₀W₀ of the host in our DFT code (14 atoms): 8 s on 16 vCPUs (AMD EPYC).", "G₀W₀ of a doped supercell in our DFT code, 2 runs (85 atoms): 55 to 56 s each on 16 vCPUs (AMD EPYC, Intel Xeon)."]}